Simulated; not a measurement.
{"material": "amorphous As₃₉Se₄₂S₁₉", "nominal_atomic_percent": {"As": 39.0, "S": 19.0, "Se": 42.0}, "how_its_cells_were_made": "A learned potential (a NEP) cooled 6 melts of about 100 atoms (starting temperature 1200 K) at 0.7 K/ps, under 0.3 GPa, and another, PET-MAD, annealed them. VASP, in r²SCAN+rVV10 without spin, then relaxed each glass's atoms and volume at 0 K. The melts were cooled under a load, which was chosen to bring six trial glasses near their measured densities. So fast a quench leaves more disorder than a real glass has, and the composition may really crystallise or unmix.", "cell": "Number 6 of 6. One cell's values scatter about the glass's.", "atoms_in_the_cell": {"As": 40, "S": 19, "Se": 43}, "structure": {"method": "A learned potential's quench, last relaxed in r²SCAN+rVV10 by our DFT code.", "cubic_cell_side_angstrom": 14.221, "positions_angstrom": {"As": [[7.03, 4.88, 13.54], [9.86, 13.57, 6.93], [0.87, 0.33, 7.36], [5.93, 2.16, 10.12], [0.62, 3.78, 12.03], [13.12, 10.38, 4.31], [12.37, 1.51, 2.21], [5.14, 7.79, 0.48], [3.86, 12.24, 8.61], [8.06, 11.26, 0.65], [13.19, 3.58, 7.82], [5.06, 9.24, 3.62], [6.84, 2.0, 1.99], [9.79, 3.44, 3.48], [7.54, 1.14, 5.4], [1.61, 4.93, 6.03], [8.91, 12.82, 9.1], [5.76, 10.71, 6.31], [5.42, 8.63, 11.84], [9.38, 10.92, 4.08], [11.64, 4.88, 0.4], [8.86, 7.05, 12.12], [13.78, 13.63, 4.37], [2.67, 5.33, 2.77], [9.86, 4.72, 8.33], [11.63, 10.73, 9.0], [6.26, 7.83, 8.27], [1.77, 6.85, 11.54], [12.18, 5.29, 11.0], [13.75, 9.16, 12.91], [3.43, 2.57, 7.73], [1.17, 12.62, 13.71], [2.53, 10.45, 11.2], [9.99, 7.75, 4.13], [1.51, 1.44, 0.28], [2.45, 9.94, 1.81], [7.28, 13.44, 12.04], [4.58, 2.76, 4.1], [13.11, 6.87, 4.98], [10.75, 10.53, 12.51]], "S": [[8.08, 6.74, 0.07], [14.04, 0.21, 13.55], [3.38, 3.2, 2.26], [2.83, 13.81, 0.5], [0.81, 5.71, 13.27], [0.22, 1.11, 3.02], [6.49, 5.62, 7.67], [7.47, 5.43, 11.35], [11.91, 3.01, 3.89], [2.53, 10.42, 8.95], [5.53, 7.21, 2.66], [4.76, 10.82, 11.69], [7.85, 13.17, 5.87], [12.91, 11.18, 12.2], [6.55, 3.77, 3.42], [10.78, 4.38, 12.55], [7.89, 12.03, 2.77], [2.81, 8.96, 3.83], [11.47, 4.62, 6.72]], "Se": [[8.85, 1.12, 3.19], [4.6, 7.36, 9.93], [3.72, 5.58, 4.94], [10.31, 12.04, 0.12], [13.89, 8.38, 3.22], [8.72, 1.15, 12.25], [2.59, 2.53, 12.58], [2.74, 8.07, 0.3], [9.81, 3.42, 1.05], [6.72, 13.24, 0.14], [9.41, 10.72, 7.94], [11.56, 8.41, 13.55], [3.84, 12.15, 6.18], [13.56, 3.48, 0.79], [0.58, 7.05, 6.67], [11.45, 8.35, 5.99], [1.59, 4.94, 10.08], [4.66, 8.54, 6.59], [8.44, 5.75, 6.63], [0.28, 11.84, 2.92], [10.42, 9.48, 2.45], [8.35, 1.71, 10.01], [5.29, 0.58, 3.13], [6.06, 11.19, 8.67], [12.04, 3.12, 9.87], [12.9, 1.3, 7.06], [1.79, 1.6, 9.23], [14.09, 8.18, 10.73], [8.11, 8.99, 4.94], [13.06, 11.93, 7.46], [2.38, 1.52, 5.83], [10.73, 6.64, 9.56], [9.42, 1.78, 6.73], [0.58, 4.64, 3.86], [11.14, 12.81, 10.14], [11.48, 13.69, 3.82], [5.4, 1.12, 7.98], [0.24, 10.41, 6.38], [1.83, 12.73, 11.38], [5.23, 0.47, 11.66], [7.72, 9.14, 11.37], [4.71, 10.79, 1.75], [4.72, 5.57, 13.85]]}}, "density": {"method": "The volume that VASP's r²SCAN+rVV10 gave after the learned potential's quench.", "known_error": "It was about 4% under the measured density in 32 chalcogenide glasses and films.", "g_per_cm3": 4.04}, "thermal_conductivity": {"method": "Calculated by the harmonic theory of Allen and Feldman, in r²SCAN+rVV10 without spin, by our plane-wave PAW DFT code. That relaxed the cell's atoms again at its volume, to 0.003 eV/Å, and found its force constants by perturbation theory, at 300 eV and Γ. They were interpolated to 4×4×4 wavevectors, with the long-ranged forces of the Born charges. A mode's diffusivity sums its couplings to the others by the heat flux, and we gave that sum's delta function a Gaussian's standard deviation of 0.44 meV, which is four spacings of the lower half of the modes. The modes have Bose–Einstein statistics, and the structure is frozen at every temperature. Anharmonicity, the long free paths of sound waves, any electrons' heat and a film's interfaces are left out.", "known_error": "It usually reads low, and it failed its check on changes. For about 35 chalcogenide glasses and films at room temperature, it gave a median of about 0.75 of the measured value, and 0.6 to 1.15 for eight in ten. Most bulk selenides read about 0.7, as did Ge₂Sb₂Te₅, the best-measured film, while one laboratory's films and two Te-rich glasses mostly read high. It followed the changes among bulk Ge–Ga–Se glasses, but among like tellurides it did worse than assuming none. Other temperatures are unchecked, and many such glasses soften or crystallise below 600 K.", "at_300_k_w_per_m_k": 0.146, "along_x_y_and_z_at_300_k_w_per_m_k": [0.153, 0.136, 0.148], "by_temperature_w_per_m_k": {"100 K": 0.131, "150 K": 0.139, "200 K": 0.143, "250 K": 0.145, "300 K": 0.146, "400 K": 0.147, "500 K": 0.148, "600 K": 0.148}}, "dielectric_response": {"method": "Perturbation theory in r²SCAN+rVV10 by our DFT code, on one shifted k-point, with the ions' part from the harmonic modes at Γ. One soft mode can dominate that part in a cell.", "known_error": "These weren't checked against measurements, and defect levels in a quenched cell's gap can inflate them. In 99 chalcogenide cells the electronic constant was a median 6% above that of a method in VASP, and the static one 9%.", "electronic_dielectric_constant": 7.79, "static_dielectric_constant": 13.8, "mean_born_charges_e": {"As": 1.94, "S": -1.39, "Se": -1.19}}, "run_times": ["r²SCAN+rVV10 relaxation, perturbation theory with a field and Allen–Feldman sums in our DFT code (102 atoms): 944 s on 16 vCPUs (AMD EPYC)."]}